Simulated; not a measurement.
{"formula": "ZnBeF4", "space_group": "I-4", "property": "Bader charges", "method": {"name": "r²SCAN, with Bader's analysis of the density", "program": "our DFT code", "known_error": "In our tests on over 100 crystals, our DFT code's and VASP's mean charges of an element differed by 0.01 e in the median, and by about 0.3 e at most, in perchlorates, where our DFT code's match a calculation with all the electrons."}, "notes": ["A Bader charge is not an oxidation state: in a salt it's usually smaller, and in an alloy it also counts how the atoms share the space.", "Our own script averages the atoms' charges, and gives any maximum of the density on a bond between two like atoms of a non-metal or metalloid to those atoms.", "The remaining notes are on the crystal's structure and ground state.", "The gap of a halide in r²SCAN is typically 25 to 35% too narrow, by our tests."], "structure": {"cell": {"a": 5.044, "c": 7.61}, "sites": [["Zn", "2a", 0, 0, 0], ["Be", "2c", 0, 0.5, 0.25], ["F", "8g", 0.1356, 0.2861, 0.1353]], "relaxed_in": "r²SCAN", "starting_structure": "a calculated one from the Alexandria database"}, "values": {"mean_charges_e": {"Zn": 1.52, "Be": 1.78, "F": -0.83}, "mean_basin_volumes_Å3": {"Zn": 11.5, "Be": 1.3, "F": 17.1}}, "ground_state": {"method": "r²SCAN", "program": "our DFT code", "energy_above_hull_meV_per_atom": 98, "magnetic_order": "none"}, "notes_on_the_results": {"notes": ["The basins leave out 16% of the cell, where the density is under 0.001 electrons per bohr³."]}, "run_times": {"this_property": ["Our DFT code, r²SCAN single point with Bader charges (6 atoms, 432 k-points): 13 s on 4 vCPUs (Intel Xeon)."]}}